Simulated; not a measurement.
{"formula": "Zr2FeRu", "space_group": "Fm-3m", "property": "magnetocrystalline anisotropy and orbital moments", "method": {"name": "r²SCAN with spin–orbit coupling, in the projected form, by second variation, summed by tetrahedra", "program": "dft", "known_error": "On 20 ferromagnetic metals in our tests, given their measured structures and orders, it had the measured easy direction for 16 and the anisotropy constant within a factor of two for 10, but another order can reverse its sign. r²SCAN has no unique form for spins that can tilt. On 60 random magnets with small cells, in the DFT code but with smearing, older PAW data and coarser k-meshes, the spin–orbit part in its multicollinear form, which we trust less, differed from the projected form's by a median of 21%, and had the other sign for 6. In the projected form, second variation came within 10% of self-consistent runs for 56 of the 58 of those that had both."}, "notes": ["The anisotropy is for 0 K, and includes the dipolar energy. We haven't tested the orbital moments against measurements.", "The remaining notes are on the crystal's structure and ground state.", "r²SCAN puts the magnetic metals Cr, Fe and Co too low in energy beside many of their compounds, so one that has been made can seem unstable, most of all where that element is among its competing phases.", "r²SCAN can give a metal moments that are too large, or that the real one lacks, and can choose the wrong order."], "caution": "The crystal's structure or ground state is in some doubt; see the notes after the results.", "values": {"anisotropy_constant_MJ_per_m3": -0.24, "anisotropy_energy_meV_per_magnetic_atom": -0.1, "easy_plane_at_right_angles_to": "c", "direction_is_clear_of_the_k_point_error": true, "orbital_moments_μB": {"spins along c": {"Fe": 0.021, "Ru": 0.004}, "spins along a": {"Fe": 0.021, "Ru": 0.004}}}, "structure": {"cell": {"a": 6.457}, "sites": [["Zr", "8c", 0.25, 0.25, 0.25], ["Fe", "4a", 0, 0, 0], ["Ru", "4b", 0.5, 0.5, 0.5]], "relaxed_in": "r²SCAN", "starting_structure": "a calculated one from the Alexandria database"}, "ground_state": {"method": "r²SCAN", "program": "dft", "energy_above_hull_meV_per_atom": 74, "magnetic_order": "antiferromagnetic"}, "notes_on_the_results": {"notes": ["In the calculated order, spins are opposed in 2/3 of the Fe–Fe pairs at 4.57 Å and in none at 6.46 Å. The real crystal's pattern can be another.", "Spin–orbit coupling is added to the collinear state by second variation. In r²SCAN the spin moments within atomic spheres are Fe ±1.51, Ru ±0.16 μB.", "The spins lie in the plane at right angles to c. Along c they cost 0.102 meV per magnetic atom more, so K = −0.244 MJ/m³, to within about 0.015 from the k-points and how they are summed. The order has less symmetry than the crystal, and this is for the domain whose spins are reversed by the shortest step along [011] and kept by that along [110].", "In meV per magnetic atom, the energy along a less that along c is made of −0.099 from spin–orbit coupling in second variation with smearing, +0.001 from removing the smearing and −0.005 from the dipolar fields between the atoms (without a sample's shape). Half the change in each element's spin–orbit energy is Zr +0.118, Fe +0.004, Ru −0.220. That splits what two elements cause together equally between them, and would add up to the first part if second order were exact.", "Orbital moments are means over a site's atoms, projected on orthogonalised (Löwdin) atomic orbitals, in second variation, and positive where parallel to the atom's spin.", "The dipolar part is summed over the spin density of the run without spin–orbit coupling. It leaves out each atom's field on itself, taking an atom to be all the points that lie nearest to it.", "In its projected form, r²SCAN sees the spin density only along the direction that is being tested, so a tilt of the spins away from that direction has no exchange field.", "The finest k-mesh has 2,048 points. The directions' energies are summed on it by tetrahedra, which have no smearing but converge more slowly with the k-mesh. The density, the spin and orbital moments and the elements' shares have a Gaussian smearing of 0.1 eV. The PAW data and the cutoff, of 561 eV, are the defaults of the DFT code.", "The remaining notes are on the crystal's structure and ground state.", "In its magnetic order, a distortion strains the crystal by up to 0.4%, which is averaged out in the structure that is given."]}, "run_times": {"this_property": ["r²SCAN single point (8 atoms, 256 k-points, spin-polarised): 40 s on 4 vCPUs (Intel Xeon).", "NumPy and SciPy, dipolar sum over the spin density: 8 s on 4 vCPUs (Intel Xeon).", "r²SCAN single point with force-theorem magnetic anisotropy, continued from the converged state (8 atoms, 256 k-points, 2,048-point k-mesh for the non-self-consistent bands, spin-polarised): 5.1 min on 4 vCPUs (Intel Xeon).", "Together these used 24 vCPU-minutes."]}}